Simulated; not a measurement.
{"series": "AlN with n Ca on cation sites and n Ti on cation sites, in a cell of 48 formula units, stress-free", "what_changes": "the number n", "about": "These values are gathered from the members' own records, and the series may have further members that aren't given here. A pair of members is compared in the methods that have both. The methods disagree on it if two put it in opposite orders, each by more than any stated margin, and it's otherwise too close to tell if one is within that margin. Signs are counted likewise. A percentage is null where the mean size is within the margin. Agreement between methods doesn't show that they're right.", "quantities": [{"quantity": "the rock salt phase's energy over the wurtzite phase's, in meV per formula unit", "methods_and_checks": ["DFT, from structures that the learned potential PET-MAD proposed. Each semilocal functional has its own relaxations, and any other method is a single point on those of r²SCAN+rVV10. Rock salt's cations are always quasi-random. The nearest checks against measurements follow, for r²SCAN+rVV10. The dopant's share past which rock salt is lower than wurtzite, against where it first appears in films: 33% off on 4 values (mark 25%). This missed our marks. It's 49% against 35 to 40% in AlScN, 37% against 58% in ZnMgO, and 19% against 30% in AlCrN."], "members": [{"member": "n = 0 (Al48N48)", "r²SCAN+rVV10": 300.9, "r²SCAN": 342.2, "PBEsol": 208.7, "LDA": 194.0, "HSE06": 290.4, "RPA@r²SCAN": 313.4}, {"member": "n = 2 (Al44Ca2Ti2N48)", "r²SCAN+rVV10": 287.4, "r²SCAN": 329.9, "PBEsol": 194.7, "LDA": 178.3, "HSE06": 283.5}, {"member": "n = 4 (Al40Ca4Ti4N48)", "r²SCAN+rVV10": 254.6, "r²SCAN": 298.1, "PBEsol": 163.5, "LDA": 144.8, "HSE06": 257.1}, {"member": "n = 6 (Al36Ca6Ti6N48)", "r²SCAN+rVV10": 247.1, "r²SCAN": 292.0, "PBEsol": 158.4, "LDA": 136.5, "HSE06": 259.0}, {"member": "n = 8 (Al32Ca8Ti8N48)", "r²SCAN+rVV10": 239.5, "r²SCAN": 284.4, "PBEsol": 155.0, "LDA": 130.9, "HSE06": 258.6}, {"member": "n = 12 (Al24Ca12Ti12N48)", "r²SCAN+rVV10": 157.3, "r²SCAN": 201.3, "PBEsol": 92.8, "LDA": 61.9, "HSE06": 191.1}], "agreement": {"margin": 2.0, "all methods": {"on_each_member's_sign": {"agree": 6, "disagree": 0}, "on_each_pair's_order": {"agree": 12, "disagree": 0, "too_close_to_tell": 3}}, "r²SCAN against r²SCAN+rVV10": {"on_each_member's_sign": {"agree": 6, "disagree": 0}, "on_each_pair's_order": {"agree": 15, "disagree": 0}, "mean_difference": 43.5, "mean_absolute_difference_as_percent_of_the_mean_size": 17.6, "mean_absolute_difference_in_changes_between_members_as_percent_of_their_mean_size": 3.0}, "PBEsol against r²SCAN+rVV10": {"on_each_member's_sign": {"agree": 6, "disagree": 0}, "on_each_pair's_order": {"agree": 15, "disagree": 0}, "mean_difference": -85.6, "mean_absolute_difference_as_percent_of_the_mean_size": 34.6, "mean_absolute_difference_in_changes_between_members_as_percent_of_their_mean_size": 19.2}, "LDA against r²SCAN+rVV10": {"on_each_member's_sign": {"agree": 6, "disagree": 0}, "on_each_pair's_order": {"agree": 15, "disagree": 0}, "mean_difference": -107.0, "mean_absolute_difference_as_percent_of_the_mean_size": 43.1, "mean_absolute_difference_in_changes_between_members_as_percent_of_their_mean_size": 9.8}, "HSE06 against r²SCAN+rVV10": {"on_each_member's_sign": {"agree": 6, "disagree": 0}, "on_each_pair's_order": {"agree": 12, "disagree": 0, "too_close_to_tell": 3}, "mean_difference": 8.82, "mean_absolute_difference_as_percent_of_the_mean_size": 5.5, "mean_absolute_difference_in_changes_between_members_as_percent_of_their_mean_size": 34.5}}}, {"quantity": "the wurtzite phase's gap, in eV", "methods_and_checks": ["DFT, from structures that the learned potential PET-MAD proposed. Each semilocal functional has its own relaxations, and any other method is a single point on those of r²SCAN+rVV10. The gap counts a defect's level. The nearest checks against measurements follow. The HSE06 gap, against AlScN, AlBN, AlYN and ZnMgO films: 12% off on 13 values (mark 10%); the changes are 39% off; 7 of 8 go the right way. This missed our marks."], "members": [{"member": "n = 0 (Al48N48)", "r²SCAN+rVV10": 4.89, "r²SCAN": 4.9, "PBEsol": 4.11, "LDA": 4.42, "HSE06": 5.63, "G₀W₀@r²SCAN": 6.42}, {"member": "n = 2 (Al44Ca2Ti2N48)", "r²SCAN+rVV10": 3.0, "r²SCAN": 3.0, "PBEsol": 2.64, "LDA": 2.63, "HSE06": 4.12}, {"member": "n = 4 (Al40Ca4Ti4N48)", "r²SCAN+rVV10": 1.99, "r²SCAN": 1.99, "PBEsol": 1.73, "LDA": 1.71, "HSE06": 2.96}, {"member": "n = 6 (Al36Ca6Ti6N48)", "r²SCAN+rVV10": 1.42, "r²SCAN": 1.43, "PBEsol": 1.22, "LDA": 1.2, "HSE06": 2.33}, {"member": "n = 8 (Al32Ca8Ti8N48)", "r²SCAN+rVV10": 1.61, "r²SCAN": 1.62, "PBEsol": 1.36, "LDA": 1.34, "HSE06": 2.48}, {"member": "n = 12 (Al24Ca12Ti12N48)", "r²SCAN+rVV10": 1.65, "r²SCAN": 1.65, "PBEsol": 1.4, "LDA": 1.36, "HSE06": 2.5}], "agreement": {"margin": 0.03, "all methods": {"on_each_member's_sign": {"agree": 6, "disagree": 0}, "on_each_pair's_order": {"agree": 14, "disagree": 0, "too_close_to_tell": 1}}, "r²SCAN against r²SCAN+rVV10": {"on_each_member's_sign": {"agree": 6, "disagree": 0}, "on_each_pair's_order": {"agree": 14, "disagree": 0, "too_close_to_tell": 1}, "mean_difference": 0.005, "mean_absolute_difference_as_percent_of_the_mean_size": 0.2, "mean_absolute_difference_in_changes_between_members_as_percent_of_their_mean_size": 0.4}, "PBEsol against r²SCAN+rVV10": {"on_each_member's_sign": {"agree": 6, "disagree": 0}, "on_each_pair's_order": {"agree": 15, "disagree": 0}, "mean_difference": -0.35, "mean_absolute_difference_as_percent_of_the_mean_size": 14.4, "mean_absolute_difference_in_changes_between_members_as_percent_of_their_mean_size": 14.8}, "LDA against r²SCAN+rVV10": {"on_each_member's_sign": {"agree": 6, "disagree": 0}, "on_each_pair's_order": {"agree": 14, "disagree": 0, "too_close_to_tell": 1}, "mean_difference": -0.317, "mean_absolute_difference_as_percent_of_the_mean_size": 13.0, "mean_absolute_difference_in_changes_between_members_as_percent_of_their_mean_size": 7.1}, "HSE06 against r²SCAN+rVV10": {"on_each_member's_sign": {"agree": 6, "disagree": 0}, "on_each_pair's_order": {"agree": 14, "disagree": 0, "too_close_to_tell": 1}, "mean_difference": 0.91, "mean_absolute_difference_as_percent_of_the_mean_size": 37.5, "mean_absolute_difference_in_changes_between_members_as_percent_of_their_mean_size": 10.5}}}, {"quantity": "the barrier to uniform reversal by the layered hexagonal structure, in meV per formula unit", "methods_and_checks": ["DFT, from structures that the learned potential PET-MAD proposed. Each semilocal functional has its own relaxations, and any other method is a single point on those of r²SCAN+rVV10. A barrier is its top over the starting state, so it leaves out the larger climb from any lower structure on the way. Barriers have no measured values. The nearest checks against measurements follow, for r²SCAN+rVV10. The steepest slope of a uniform reversal's energy against its polarisation, in stress-free cells, against alloy films' coercive fields: 4.0 times as large on 9 values (mark 50%). This missed our marks. In clamped AlScN it's 6 times. Films switch by nuclei and moving walls. That slope's relative changes, against those of coercive fields: the changes are 39% off; 12 of 14 go the right way. This met our marks."], "members": [{"member": "n = 0 (Al48N48)", "r²SCAN+rVV10": 226.2, "r²SCAN": 234.8, "PBEsol": 194.5, "LDA": 194.1, "HSE06": 223.6, "RPA@r²SCAN": 243.0}, {"member": "n = 2 (Al44Ca2Ti2N48)", "r²SCAN+rVV10": 202.5, "r²SCAN": 211.5, "PBEsol": 168.2, "LDA": 165.6, "HSE06": 201.1}, {"member": "n = 4 (Al40Ca4Ti4N48)", "r²SCAN+rVV10": 183.9, "r²SCAN": 193.7, "PBEsol": 146.2, "LDA": 141.6, "HSE06": 183.2}, {"member": "n = 6 (Al36Ca6Ti6N48)", "r²SCAN+rVV10": 166.5, "r²SCAN": 177.4, "PBEsol": 129.3, "LDA": 122.1, "HSE06": 168.5}, {"member": "n = 8 (Al32Ca8Ti8N48)", "r²SCAN+rVV10": 169.9, "r²SCAN": 181.4, "PBEsol": 129.9, "LDA": 120.6, "HSE06": 174.6}, {"member": "n = 12 (Al24Ca12Ti12N48)", "note": "No value, as the reversed state had 1 of its 24 columns turn back."}], "agreement": {"margin": 2.0, "all methods": {"on_each_member's_sign": {"agree": 5, "disagree": 0}, "on_each_pair's_order": {"agree": 9, "disagree": 0, "too_close_to_tell": 1}}, "r²SCAN against r²SCAN+rVV10": {"on_each_member's_sign": {"agree": 5, "disagree": 0}, "on_each_pair's_order": {"agree": 10, "disagree": 0}, "mean_difference": 9.96, "mean_absolute_difference_as_percent_of_the_mean_size": 5.2, "mean_absolute_difference_in_changes_between_members_as_percent_of_their_mean_size": 5.1}, "PBEsol against r²SCAN+rVV10": {"on_each_member's_sign": {"agree": 5, "disagree": 0}, "on_each_pair's_order": {"agree": 9, "disagree": 0, "too_close_to_tell": 1}, "mean_difference": -36.2, "mean_absolute_difference_as_percent_of_the_mean_size": 19.1, "mean_absolute_difference_in_changes_between_members_as_percent_of_their_mean_size": 13.2}, "LDA against r²SCAN+rVV10": {"on_each_member's_sign": {"agree": 5, "disagree": 0}, "on_each_pair's_order": {"agree": 9, "disagree": 0, "too_close_to_tell": 1}, "mean_difference": -41.0, "mean_absolute_difference_as_percent_of_the_mean_size": 21.6, "mean_absolute_difference_in_changes_between_members_as_percent_of_their_mean_size": 27.6}, "HSE06 against r²SCAN+rVV10": {"on_each_member's_sign": {"agree": 5, "disagree": 0}, "on_each_pair's_order": {"agree": 10, "disagree": 0}, "mean_difference": 0.4, "mean_absolute_difference_as_percent_of_the_mean_size": 1.2, "mean_absolute_difference_in_changes_between_members_as_percent_of_their_mean_size": 11.8}}}, {"quantity": "the barrier on the lowest free path found, in meV per formula unit", "methods_and_checks": ["DFT, from structures that the learned potential PET-MAD proposed. Each semilocal functional has its own relaxations, and any other method is a single point on those of r²SCAN+rVV10. A barrier is its top over the starting state, so it leaves out the larger climb from any lower structure on the way. On a free path the rows of atoms needn't reverse in step, so its barrier depends on the cell's size. The main method is r²SCAN+rVV10. The other methods have only the saddle that is highest in the main one. Barriers have no measured values. The nearest checks against measurements follow, for r²SCAN+rVV10. The steepest slope of a uniform reversal's energy against its polarisation, in stress-free cells, against alloy films' coercive fields: 4.0 times as large on 9 values (mark 50%). This missed our marks. In clamped AlScN it's 6 times. Films switch by nuclei and moving walls. That slope's relative changes, against those of coercive fields: the changes are 39% off; 12 of 14 go the right way. This met our marks."], "members": [{"member": "n = 0 (Al48N48)", "r²SCAN+rVV10": 95.0, "r²SCAN": 91.4, "PBEsol": 92.5, "LDA": 96.0, "HSE06": 92.0}, {"member": "n = 2 (Al44Ca2Ti2N48)", "r²SCAN+rVV10": 80.8, "r²SCAN": 77.3, "PBEsol": 78.6, "LDA": 81.9, "HSE06": 77.4}, {"member": "n = 4 (Al40Ca4Ti4N48)", "r²SCAN+rVV10": 80.6, "r²SCAN": 76.4, "PBEsol": 79.2, "LDA": 82.9, "HSE06": 76.9}, {"member": "n = 6 (Al36Ca6Ti6N48)", "r²SCAN+rVV10": 58.1, "r²SCAN": 55.9, "PBEsol": 56.3, "LDA": 58.3, "HSE06": 55.6}, {"member": "n = 8 (Al32Ca8Ti8N48)", "r²SCAN+rVV10": 61.0, "r²SCAN": 59.9, "PBEsol": 56.1, "LDA": 57.6, "HSE06": 59.2}, {"member": "n = 12 (Al24Ca12Ti12N48)", "note": "No value, for a reason that its own record gives."}], "agreement": {"margin": 2.0, "all methods": {"on_each_member's_sign": {"agree": 5, "disagree": 0}, "on_each_pair's_order": {"agree": 8, "disagree": 0, "too_close_to_tell": 2}}, "r²SCAN against r²SCAN+rVV10": {"on_each_member's_sign": {"agree": 5, "disagree": 0}, "on_each_pair's_order": {"agree": 9, "disagree": 0, "too_close_to_tell": 1}, "mean_difference": -2.92, "mean_absolute_difference_as_percent_of_the_mean_size": 3.9, "mean_absolute_difference_in_changes_between_members_as_percent_of_their_mean_size": 8.1}, "PBEsol against r²SCAN+rVV10": {"on_each_member's_sign": {"agree": 5, "disagree": 0}, "on_each_pair's_order": {"agree": 8, "disagree": 0, "too_close_to_tell": 2}, "mean_difference": -2.56, "mean_absolute_difference_as_percent_of_the_mean_size": 3.4, "mean_absolute_difference_in_changes_between_members_as_percent_of_their_mean_size": 8.2}, "LDA against r²SCAN+rVV10": {"on_each_member's_sign": {"agree": 5, "disagree": 0}, "on_each_pair's_order": {"agree": 8, "disagree": 0, "too_close_to_tell": 2}, "mean_difference": 0.24, "mean_absolute_difference_as_percent_of_the_mean_size": 2.1, "mean_absolute_difference_in_changes_between_members_as_percent_of_their_mean_size": 13.1}, "HSE06 against r²SCAN+rVV10": {"on_each_member's_sign": {"agree": 5, "disagree": 0}, "on_each_pair's_order": {"agree": 9, "disagree": 0, "too_close_to_tell": 1}, "mean_difference": -2.88, "mean_absolute_difference_as_percent_of_the_mean_size": 3.8, "mean_absolute_difference_in_changes_between_members_as_percent_of_their_mean_size": 5.0}}}, {"quantity": "the polarisation that reverses by the layered hexagonal structure, in μC/cm²", "methods_and_checks": ["DFT, from structures that the learned potential PET-MAD proposed. Each semilocal functional has its own relaxations, and any other method is a single point on those of r²SCAN+rVV10. The nearest checks against measurements follow, for r²SCAN+rVV10. The polarisation, against the remanent one of AlScN, AlBN, AlYN, AlGdN, GaScN and ZnMgO films: 7% off on 15 values (mark 10%); the changes are 37% off; 6 of 6 go the right way. This met our marks."], "members": [{"member": "n = 0 (Al48N48)", "r²SCAN+rVV10": 135.0, "r²SCAN": 134.7, "PBEsol": 133.8, "LDA": 136.0}, {"member": "n = 2 (Al44Ca2Ti2N48)", "r²SCAN+rVV10": 130.9, "r²SCAN": 130.7, "PBEsol": 129.8, "LDA": 131.8}, {"member": "n = 4 (Al40Ca4Ti4N48)", "r²SCAN+rVV10": 126.8, "r²SCAN": 126.7, "PBEsol": 125.7, "LDA": 127.4}, {"member": "n = 6 (Al36Ca6Ti6N48)", "r²SCAN+rVV10": 122.5, "r²SCAN": 122.4, "PBEsol": 121.3, "LDA": 122.7}, {"member": "n = 8 (Al32Ca8Ti8N48)", "r²SCAN+rVV10": 118.9, "r²SCAN": 118.9, "PBEsol": 117.7, "LDA": 119.0}, {"member": "n = 12 (Al24Ca12Ti12N48)", "note": "No value, as the reversed state had 1 of its 24 columns turn back."}], "agreement": {"margin": 0.3, "all methods": {"on_each_member's_sign": {"agree": 5, "disagree": 0}, "on_each_pair's_order": {"agree": 10, "disagree": 0}}, "r²SCAN against r²SCAN+rVV10": {"on_each_member's_sign": {"agree": 5, "disagree": 0}, "on_each_pair's_order": {"agree": 10, "disagree": 0}, "mean_difference": -0.14, "mean_absolute_difference_as_percent_of_the_mean_size": 0.1, "mean_absolute_difference_in_changes_between_members_as_percent_of_their_mean_size": 1.7}, "PBEsol against r²SCAN+rVV10": {"on_each_member's_sign": {"agree": 5, "disagree": 0}, "on_each_pair's_order": {"agree": 10, "disagree": 0}, "mean_difference": -1.16, "mean_absolute_difference_as_percent_of_the_mean_size": 0.9, "mean_absolute_difference_in_changes_between_members_as_percent_of_their_mean_size": 0.7}, "LDA against r²SCAN+rVV10": {"on_each_member's_sign": {"agree": 5, "disagree": 0}, "on_each_pair's_order": {"agree": 10, "disagree": 0}, "mean_difference": 0.56, "mean_absolute_difference_as_percent_of_the_mean_size": 0.4, "mean_absolute_difference_in_changes_between_members_as_percent_of_their_mean_size": 6.2}}}]}